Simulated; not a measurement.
{"formula": "LiPoO2Br", "space_group": "P2_1/m", "property": "effective masses", "method": {"name": "r²SCAN without spin–orbit coupling or phonons, as the bare bands' conductivity masses, averaged over each edge's carriers at 300 K", "program": "The DFT code and BoltzTraP2 26.3.1", "known_error": "Without spin–orbit coupling, masses in compounds of Tl, Pb, Bi, Po or At can be far off, and in our tests on two lead chalcogenides were about four times the measured ones or more."}, "notes": ["A carrier's mass is the harmonic mean over directions.", "The distance to the next band is the least at one k-point, among the states within 0.1 eV of the edge.", "Spin–orbit coupling on its heavy atoms can change the masses markedly.", "Coordinates of k are in the reciprocal axes of the conventional cell.", "The remaining notes are on the crystal's structure and ground state.", "Nearly all the compounds of Po from which the hull is built are copies of like elements' compounds, so a missing competing phase is likelier than usual.", "Without spin–orbit coupling, the gap in r²SCAN of a compound of Pb, Bi or Po can be far wider than the real one, as it is in PbTe and Bi₂Te₃.", "With spin–orbit coupling a gap in r²SCAN is usually too narrow, so it needn't be nearer the real one than the gap without."], "values": {"electron_mass_mₑ": 1.1, "electron_masses_by_direction_mₑ": {"along b": 0.46, "at 16° from a": 2.4, "at 16° from the normal to the ab plane": 5.2}, "electron_density_of_states_mass_mₑ": 2.9, "effective_density_of_conduction_states_at_300_K_per_cm3": 1.2e+20, "conduction_bottom_at": "near k = (0, 0.3, 0.5)", "distance_to_the_next_conduction_band_eV": 0.54, "hole_mass_mₑ": 2.5, "hole_masses_by_direction_mₑ": {"along b": 2.2, "at 3° from [10−1]": 2.5, "at 10° from [101]": 2.8}, "hole_density_of_states_mass_mₑ": 5.1, "effective_density_of_valence_states_at_300_K_per_cm3": 2.9e+20, "valence_top_at": "zone-boundary point k = (0.5, 0, 0.5)", "distance_to_the_next_valence_band_eV": 0.0}, "structure": {"cell": {"a": 6.346, "b": 4.103, "c": 7.192, "beta": 89.46}, "sites": [["Li", "2e", 0.0676, 0.25, 0.3847], ["Po", "2e", 0.19, 0.25, 0.8767], ["O", "2e", 0.0254, 0.25, 0.6485], ["O", "2e", 0.9352, 0.25, 0.0838], ["Br", "2e", 0.4725, 0.25, 0.2684]], "relaxed_in": "r²SCAN", "starting_structure": "a guess, made by putting other elements into another crystal's structure, with its cell estimated from like compounds, by learned potentials and a fit to DFT's volumes"}, "ground_state": {"method": "r²SCAN", "program": "dft", "energy_above_hull_meV_per_atom": 0, "magnetic_order": "none"}, "run_times": {"this_property": ["r²SCAN single point with band energies, 2 runs (10 atoms, 48 k-points): 3 s (bands at 1 k-point) and 22 s (bands at 84 k-points) on 4 vCPUs.", "r²SCAN single point with band energies, 4 runs (10 atoms, 48 k-points): from 10 s (bands at 254 k-points) to 16 s (bands at 320 k-points) on 16 vCPUs (Intel Xeon), summing to 50 s.", "BoltzTraP2, band interpolation and Boltzmann transport (10 atoms, 5 bands, 592 irreducible k-points): 5 s on 4 vCPUs (AMD EPYC).", "Together these used 15 vCPU-minutes."]}}